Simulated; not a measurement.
{"formula": "SrBi2Se4", "space_group": "Cmcm", "property": "band gap under pressure", "method": {"name": "r²SCAN+rVV10, from cells of slightly less and more volume with the shape and atoms relaxed, at 0 K", "program": "dft", "known_error": "In our tests of r²SCAN on nine mostly stiff crystals without moments, the gap's dE/d ln V was on average 1.0 eV from the measured one and its dE/dP 7 meV per GPa, though a soft crystal's error per GPa can be many times that."}, "notes": ["The remaining notes are on the crystal's structure and ground state.", "The ground state's two gaps alone don't show whether spin–orbit coupling has inverted the bands.", "Without spin–orbit coupling, the gap in r²SCAN+rVV10 of a compound of Pb, Bi or Po can be far wider than the real one, as it is in PbTe and Bi₂Te₃.", "With spin–orbit coupling a gap in r²SCAN+rVV10 is usually too narrow, unless the bands are inverted, so it needn't be nearer the real one than the gap without."], "caution": "Some of these results are doubtful; see the notes after them.", "structure": {"cell": {"a": 4.18, "b": 13.761, "c": 14.245}, "sites": [["Sr", "4c", 0, 0.1133, 0.25], ["Bi", "8f", 0, 0.3656, 0.0713], ["Se", "4a", 0, 0, 0], ["Se", "4c", 0, 0.4545, 0.25], ["Se", "8f", 0, 0.2732, 0.6183]], "relaxed_in": "r²SCAN+rVV10", "starting_structure": "a calculated one from the Alexandria database"}, "values": {"gap_slope_with_pressure_meV_per_GPa": null, "gap_slope_with_log_volume_eV": null, "least_direct_gap_slope_with_log_volume_eV": 0.47, "hydrostatic_bulk_modulus_GPa": 53.9}, "ground_state": {"method": "r²SCAN+rVV10", "program": "dft", "energy_above_hull_meV_per_atom": 34, "band_gap_eV": 0.97, "band_gap_with_spin_orbit_eV": 0.21, "magnetic_order": "none"}, "notes_on_the_results": {"notes": ["With 2% less and more volume (steps of 0.02 in ln V), and the shape and atoms relaxed, the pressure changes by +1.13 and −1.03 GPa, which is a bulk modulus of 53.9 GPa. Each 1% of volume changes a by 0.30%, b by 0.34% and c by 0.37%.", "The r²SCAN+rVV10 gap changes by −11 meV when squeezed and by −5 meV when stretched. Those make no single slope, as the top of the valence bands moves to another k-point when stretched. The squeezed side alone gives a dE/d ln V of 0.56 eV and the stretched side −0.23, and neither counts as a result.", "The least direct gap changes by −11 meV when squeezed and by +7 meV when stretched, so its dE/d ln V is 0.47 eV and its dE/dP is −8.7 meV per GPa.", "A slope of under 1 eV in the volume is within the method's error, so even its sign is unsure.", "Spin–orbit coupling more than halves the gap in r²SCAN+rVV10, so these values, which leave it out, may be far off."]}, "run_times": {"this_property": ["r²SCAN+rVV10 relaxation in a fixed cell, 6 runs (14 atoms, 96 k-points): from 13 s to 18 s (both of those: 4 steps) on 16 vCPUs (AMD EPYC), summing to 96 s.", "r²SCAN+rVV10 single point with band energies, 3 runs (14 atoms, 80 k-points, bands at 32 k-points): 10 to 16 s each on 16 vCPUs, summing to 36 s.", "Together these used 35 vCPU-minutes."]}}